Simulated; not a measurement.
{"formula": "Ca5GaGe2", "space_group": "I4/mcm", "property": "magnetic moments under pressure", "method": {"name": "r²SCAN, from cells of slightly less and more volume with the shape and atoms relaxed, at 0 K", "program": "dft", "known_error": "In our tests of r²SCAN on three strongly magnetic metals, the net moment's fall with pressure was within 12% of the measured one in two of them, but three times too small in YFe₂, and in 29 crystals whose d ln m/d ln V was 1 or more, another meta-GGA found no magnetic order in half, and typically differed by a factor of two in the rest."}, "caution": "The crystal's structure or ground state is in some doubt; see the notes after the results.", "values": {"log_moment_slope_with_log_volume": 0.44, "hydrostatic_bulk_modulus_GPa": 37.1}, "structure": {"cell": {"a": 7.749, "c": 14.995}, "sites": [["Ca", "4c", 0, 0, 0], ["Ca", "16l", 0.1767, 0.6767, 0.1395], ["Ga", "4a", 0, 0, 0.25], ["Ge", "8h", 0.3838, 0.8838, 0]], "relaxed_in": "r²SCAN", "starting_structure": "a calculated one from the Alexandria database"}, "ground_state": {"method": "r²SCAN", "program": "dft", "energy_above_hull_meV_per_atom": 57, "magnetic_order": "antiferromagnetic"}, "notes_on_the_results": {"notes": ["With 2% less and more volume (steps of 0.02 in ln V), and the shape and atoms relaxed, in the same magnetic order, the pressure changes by +0.77 and −0.71 GPa, which is a bulk modulus of 37.1 GPa. Each 1% of volume changes a by 0.27% and c by 0.46%.", "The integral of the spin density's size, which is 0.14 μB per atom, changes by −0.86% when squeezed and by +0.91% when stretched, so d ln m/d ln V is 0.44.", "The remaining notes are on the crystal's structure and ground state.", "DFT often gives a metal weak moments that the real one lacks, so this one's may not be real."]}, "run_times": {"this_property": ["r²SCAN relaxation in a fixed cell, 5 runs (32 atoms, 100 k-points, spin-polarised): from 72 s (1 step) to 5.0 min (4 steps) on 16 vCPUs (Intel Xeon), summing to 12 min."]}}